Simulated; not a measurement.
{"formula": "NaCl", "space_group": "Fm-3m", "property": "the optical frequencies, with the atoms that move in each", "method": {"name": "lattice dynamics at Γ, starting from the crystal as relaxed in HSE06+D3", "program": "our DFT code", "run_in": "HSE06+D3", "as_run": ["Our DFT code calculated the vibrations at Γ by perturbation theory in HSE06+D3, for the relaxed crystal."], "in_general": "The harmonic frequencies at the zone centre of the primitive cell are calculated in the ground state's own method and magnetic order, for a metal or an insulator. They leave out the longitudinal shift, anharmonicity and the rest of the zone, so they can't show that a crystal is stable. Against 15 or more crystals' measurements, r²SCAN's and HSE06's highest frequency was typically 2 or 3% off, more if soft. Our DFT code gives the force constants, or VASP the forces on displaced atoms, from which our own scripts take them. The scripts impose the crystal's symmetry and the acoustic sum rule, and find the modes."}, "notes": ["Our DFT code calculated the vibrations at Γ by perturbation theory in HSE06+D3, for the relaxed crystal."], "structure": {"cell": {"a": 5.518}, "sites": [["Na", "4a", 0, 0, 0], ["Cl", "4b", 0.5, 0.5, 0.5]], "relaxed_in": "HSE06+D3", "starting_structure": "a measured one from the Crystallography Open Database"}, "values": {"lowest_optical_vibration_at_Γ_in_cm⁻¹": 188, "highest_vibration_at_Γ_without_the_longitudinal_shift_in_cm⁻¹": 188}, "notes_on_the_results": {"notes": ["Optical vibrations at Γ in cm⁻¹: 188 (×3). Its kinetic energy is 61% Na and 39% Cl. In a polar crystal these are the transverse frequencies.", "Each element's frequency in cm⁻¹, if one of its atoms moved in every primitive cell, all in step, with the other atoms held, as a root mean square over sites and directions: Na 146 and Cl 118. That leaves out the forces between an atom and its own copies, the nearest 3.9 Å away, so an atom that moved alone could be far faster. The root mean square of all the frequencies at Γ, with the three acoustic ones as zero, is 133 cm⁻¹."]}, "run_times": {"this_calculation": ["Our DFT code, HSE06+D3 DFPT Γ-point phonons with their ground state (2 atoms, 6×6×6 k-mesh): 10 s on 16 vCPUs (Intel Xeon)."]}}